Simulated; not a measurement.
{"formula": "Fe2O(SO4)2", "space_group": "C2/m", "property": "surface energy and band edges", "of": {"face": "(1 1 0)", "termination": "half a plane of O, with O at 1.12 Å, S at 1.30 Å, half a plane of O at 1.47 Å and Fe at 1.79 Å beneath it as cut"}, "method": {"name": "r²SCAN+U (U = 2.5 eV on Fe) on a slab, with HSE06 for the band edges that are marked so", "program": "dft", "known_error": "Magnets with a gap are untested, and on ten faces of other crystals ionisation energies were on average 0.8 eV too low in r²SCAN and 0.4 eV off in HSE06, and up to 1.7 and 1.1 too low. No slab in those tests had a U."}, "notes": ["The slab was started in the crystal's magnetic order, and no other was tried at the face.", "The band edges are the crystal's own, and leave out the face's states in the gap.", "The moments are sizes, for each element's outermost atoms, however deep those lie. Each is within a sphere whose radius is about 0.4 of its atom's shortest bond, so a change in that bond at the face changes the value by that alone.", "The cut isn't flat, but goes round some atoms.", "The cut breaks 6.9 Fe–O (2.01 Å) bonds per nm², for the two new faces together.", "With a U, the d or f electrons at a face may have several states, and no other was sought.", "The slab is bare and stoichiometric. A learned potential (PET-OMat) chose its cut and starting positions, from which r²SCAN+U relaxed it, with its middle held. A reconstruction may have been missed.", "The remaining notes are on the crystal's structure and ground state.", "In our tests on oxides, the gap in r²SCAN with a U missed measured ones by 0.5 eV on average, and was about as often too wide as too narrow.", "r²SCAN+U can choose the wrong magnetic order, or give one to a crystal that really has none."], "structure": {"cell": {"a": 12.9, "b": 6.359, "c": 10.021, "beta": 130.92}, "sites": [["Fe", "4i", 0.0517, 0, 0.4056], ["Fe", "4i", 0.3009, 0, 0.8549], ["S", "4i", 0.1644, 0, 0.0314], ["S", "4i", 0.3922, 0, 0.6267], ["O", "4i", 0.0328, 0, 0.8499], ["O", "4i", 0.124, 0, 0.6474], ["O", "4i", 0.2423, 0, 0.4844], ["O", "4i", 0.2804, 0, 0.0326], ["O", "4i", 0.4271, 0, 0.8023], ["O", "8j", 0.047, 0.3155, 0.3865], ["O", "8j", 0.1745, 0.1864, 0.1262]], "relaxed_in": "r²SCAN+U (U = 2.5 eV on Fe)", "starting_structure": "a calculated one from the Materials Cloud three-dimensional crystals database, as copied in the data set Massive Atomic Diversity", "slab": {"atoms": 104, "thickness_A": 21.3, "surface_cell": {"a": 7.19, "b": 8.21, "gamma": 99.1}}}, "values": {"surface_energy_J_per_m2": 0.53, "ionisation_energy_eV": 9.04, "electron_affinity_eV": 6.24, "ionisation_energy_hse06_eV": 9.92, "electron_affinity_hse06_eV": 6.02, "gap_at_face_eV": 2.22, "filled_surface_states_above_valence_top_eV": 0.44, "empty_surface_states_below_conduction_bottom_eV": 0.14, "tensile_surface_stress_averaged_over_directions_N_per_m": 0.3, "outer_atoms_move_out_from_slab_middle_A": {"O": 0.07}, "moment_within_spheres_of_topmost_atoms_μB": {"Fe": 3.72}, "their_moment_within_spheres_in_the_crystal_μB": {"Fe": 3.81}}, "ground_state": {"method": "r²SCAN+U", "program": "dft", "energy_above_hull_meV_per_atom": 5, "magnetic_order": "antiferromagnetic"}, "run_times": {"this_property": ["The learned potential PET-OMat, first guess at the structure, which DFT may not use (52 atoms): 18 s on 4 vCPUs (AMD EPYC).", "The learned potential PET-OMat, screening and relaxations of candidate slabs, 5 runs: from 12 s (at most 96 atoms) to 18 min (at most 200 atoms, 8 faces) on 16 vCPUs, summing to 29 min.", "r²SCAN+U relaxation in a fixed cell, 6 runs (spin-polarised, cell with vacuum): from 54 s (52 atoms, 6 k-points, 6 steps) to 14 min (260 atoms, 4 k-points, 7 steps) on 16 vCPUs (AMD EPYC), summing to 32 min.", "r²SCAN+U single point, 12 runs (spin-polarised): from 25 s (52 atoms, 20 k-points) to 7.9 min (260 atoms, 4 k-points, cell with vacuum) on 16 vCPUs (AMD EPYC), summing to 23 min.", "r²SCAN+U single point with band energies, 4 runs (spin-polarised): from 20 s (52 atoms, 12 k-points, bands at 1 k-point) to 13 min (260 atoms, 4 k-points, bands at 14 k-points, cell with vacuum) on 16 vCPUs, summing to 30 min.", "HSE06 single point with band energies (52 atoms, 12 k-points, bands at 6 k-points, spin-polarised): 1.9 min on 32 vCPUs (AMD EPYC).", "HSE06 single point, 2 runs (spin-polarised, cell with vacuum): 44 min (104 atoms, 2 k-points) and 4.0 h (156 atoms, 4 k-points) on 32 vCPUs (AMD EPYC).", "HSE06 single point (52 atoms, 4 k-points, spin-polarised, cell with vacuum): 51 min on 16 vCPUs (AMD EPYC).", "Together these used 195 vCPU-hours.", "These runs were for 3 cuts of its faces together."]}}